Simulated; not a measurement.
{"formula": "Mg2Pd3Ga2", "space_group": "C2/m", "property": "optical response and colour of a metal", "method": {"name": "r²SCAN", "program": "dft", "known_error": "In our tests on 21 metals, its reflectance near 633 nm missed the measured one by 4 percentage points in the median, but by 19 to 28 in copper, TiN and AuAl₂, and in an earlier test by 38 in VN."}, "notes": ["The spectrum is that of independent particles, without local fields or spin–orbit coupling. The free electrons' damping isn't calculated, but taken as 0.1 eV. The transitions between bands are smeared by 0.1 eV, and their lifetimes, which would smooth peaks and dips, are left out.", "A reflectance is a flat surface's at normal incidence, and the colour is that of its mirror reflection in daylight. They and ε are means over polarisations. The film is free-standing and has that mean ε, and the sunlight is AM1.5G. The sphere is far smaller than the wavelength, and a value for a range is a mean over photon energy.", "The lowest plasmon is taken as the first energy at which ε₁ rises through zero with an ε₂ under 2, or under 5 if that zero is sharp. The strongest peak of energy loss can lie far higher. Over 8 eV ε₁ often grazes zero, so the plasmon can be many eV wide, and another zero could have counted. Its energy hasn't been tested against measurement."], "values": {"unscreened_plasma_energy_of_free_electrons_eV": 5.96, "least_unscreened_plasma_energy_over_polarisations_eV": 5.3, "polarisation_of_plasmon_and_onset": "in the direction in which the crystal conducts best", "lowest_plasmon_eV": 13.01, "interband_onset_eV": null, "reflectance_percent": {"450 nm": 51, "550 nm": 54, "633 nm": 63, "650 nm": 64}, "permittivity_at_633_nm": {"ε1": -9.3, "ε2": 14}, "interband_ε2": {"0.5 eV": 55, "0.75 eV": 28, "1 eV": 22, "1.25 eV": 19, "1.5 eV": 19, "2 eV": 13, "3 eV": 11, "5 eV": 6.1}, "plasmonic_quality_−ε1/ε2_at_633_nm": 0.67, "colour_CIELAB": {"L*": 79, "a*": 5, "b*": 5, "C*": 7}, "sunlight_absorbed_by_an_opaque_piece_percent": 34, "daylight_through_a_10_nm_film_percent": 34, "width_of_hyperbolic_range_eV": 0.0, "absorption_of_a_small_sphere_in_water_um2_per_um3": {"400 to 700 nm": 21, "700 to 1350 nm": 5.4}, "mean_interband_ε2_from_800_to_2500_nm": 25}, "structure": {"cell": {"a": 9.62, "b": 4.386, "c": 5.218, "beta": 92.41}, "sites": [["Mg", "4i", 0.4154, 0, 0.7456], ["Pd", "2a", 0, 0, 0], ["Pd", "4i", 0.2864, 0, 0.2022], ["Ga", "4i", 0.132, 0, 0.5999]], "relaxed_in": "r²SCAN", "starting_structure": "a calculated one from the Alexandria database"}, "ground_state": {"method": "r²SCAN", "program": "dft", "energy_above_hull_meV_per_atom": 71, "magnetic_order": "none"}, "notes_on_the_results": {"notes": ["The free electrons' plasma energy is 5.96 eV (6.6 along b, 5.9 along c and 5.3 perpendicular to the bc plane). The plasmon is given for light polarised in the direction in which the crystal conducts best. With the transitions between bands, the lowest plasmon lies at 13.01 eV, where that polarisation's ε₁ rises through zero and ε₂, with the free electrons' part, is 1.2.", "For light polarised in the direction in which the crystal conducts best, the ε₂ of the transitions between bands is already over 1 at 0.3 eV, the lowest energy that is looked at, so no onset is given. A clear window, in which it stays under 1 just above the plasmon, is looked for only where the plasmon lies under 5 eV.", "At 633 nm, by axis, ε is −15 + 18i at 16° from c, −8.5 + 12i along b and −4.6 + 12i at 18° from a. Depending on the polarisation, the reflectance runs from 55 to 71%, a contrast of 16 points.", "The absorption of a small sphere of it in water has no strong, clear peak between 0.5 and 5 eV, but rises to 78 μm² per μm³ by 5 eV. The sphere's plasmon needs ε₁ near −3.5 and a small ε₂.", "From 1.45 eV to 1.50 eV, ε₁ is negative for one polarisation and positive for another. But to count as hyperbolic it has to be larger in size than ε₂ in both, and no such range is 0.05 eV wide. Within that stretch it comes nearest at 1.48 eV, where ε is −19 + 18i along b and 0.34 + 25i at 35° from c.", "The remaining notes are on the crystal's structure and ground state.", "Another structure of this formula, one from Alexandria in space group C2/m too but with its atoms arranged differently, lies 50 meV per atom below the crystal."]}, "run_times": {"this_property": ["r²SCAN single point with independent-particle optics (7 atoms, 560 k-points, 280-point k-mesh for the optics, 100 bands, k·p interpolation between the k-points): 75 s on 4 vCPUs (Intel Xeon)."]}}